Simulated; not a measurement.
{"material": "amorphous SiO₂/largely crystalline HfO₂ with an oxide layer of 50% Rb and 50% Sr, at 10.9×10¹⁴ cations/cm²", "family": "thinner and thicker dipole layers between amorphous silica and largely crystalline hafnia", "design": {"dopant": "Rb", "codopant": "Sr", "share": 50, "cations": 12}, "added_cations_1e14_per_cm2": {"Rb": 5.44, "Sr": 5.44}, "method": "Learned potentials made this structure. NEP89 quenched the two films, and PET-MAD relaxed them, and then, with every mass set to 25 u, melted the middle of the stack at 5000 K, held it at 3200 K for 4.5 ps, cooled it to 1400 K in 9 ps and then to 100 K, and relaxed it. r²SCAN at 500 eV (PAW, Γ point, dipole correction) then relaxed it for up to 12 steps, towards 0.12 eV/Å. Atoms tagged 0 stayed where the potentials put them, and those tagged 2 moved as one body. The undoped stacks' and crystalline oxides' values were calculated beforehand in the DFT code, with the same PAW files. A threshold shift is the vacuum step of a blank, which is the same stack with a layer of HfO₂, less this stack's. The blank's layer has as many cations as this one. What HSE06 adds to the blank is taken from a blank with eight. No cell was tested for whether bonds still join the silica to the hafnia.", "check_against_measurements": "At this dose the method failed its check. With La, Al and Y, mean shifts from the blank were 0.37 V off, where predicting no shift gives 0.29, though the three came out in the measured order. From the stack with no layer, which wasn't the check's zero, they were 0.20 V off. The measured values were interpolated or scaled from other doses, and the other elements and quantities are unchecked at this one. No measured shift was compared for Rb. Measured with Sr alone, in other stacks: the most negative of five caps of unknown dose (Kirsch et al., Applied Physics Letters, 2008), whose shifts were 0.25 to 0.6 V in size (Sivasubramani et al., VLSI Symposium 2007).", "limits": "There is no silicon channel, gate metal or fixed charge, and the layer was put at the interface by hand. The potentials have no explicit long-range electrostatics. PET-MAD's energies favour large dipoles more than r²SCAN's do, so it probably exaggerates differences between layers. The slab's free faces can set its gap. The melt's height is fixed by an assumed volume for each oxide, which the added thickness mostly repeats.", "note": "This is one small glass. Its step scatters from glass to glass by 0.6 to 1.2 V, depending on the layer, so only the mean of many is a prediction. A state's shares are as the DFT code divides it among the atoms, and another division would give other shares.", "zero_of_the_shifts": "The blank only adds HfO₂ to HfO₂, which should shift nothing, yet its vacuum step lies 0.41 ± 0.05 V from that of the stack with no layer, for an unknown cause. So the zero of these shifts is unsure by about that much, and those from the blank were mostly more negative than the measured ones.", "threshold_shift_of_all_cells_V": {"mean": -2.36, "standard_error": 0.113, "cells": 120, "mean_from_the_stack_with_no_layer": -1.944}, "r2SCAN": {"vacuum_step_hafnia_less_silica_eV": 1.196, "slab_gap_eV": 2.83, "highest_filled_state_shares": {"Si": 0.0, "O": 0.95, "Hf": 0.04, "Rb": 0.0, "Sr": 0.0}, "lowest_empty_state_shares": {"Si": 0.13, "O": 0.53, "Hf": 0.0, "Rb": 0.15, "Sr": 0.18}, "threshold_shift_V": -3.271, "largest_force_left_eV_per_angstrom": 0.101, "dopants": {"Rb": {"effective_coordination_number": 5.34, "oxygen_bond_angstrom": 2.892, "share_of_its_oxygens_on_Si": 0.77, "share_of_its_oxygens_on_Hf": 0.35}, "Sr": {"effective_coordination_number": 5.53, "oxygen_bond_angstrom": 2.552, "share_of_its_oxygens_on_Si": 0.63, "share_of_its_oxygens_on_Hf": 0.52}}, "Si_O_Si_bridges": 40, "oxygens_on_one_Si": 16, "O_O_bonds": 0}, "structure_from_the_learned_potentials": {"cell_angstrom": [10.5, 10.5, 31.0], "elements": "Si Si Si O O Si O Si O O O O O Si O Si O Si O O O Si O O Si O O O O O Si Si Si O Si Si O Si O O O O Si O Si O O O O O Si Si O O O Si Si O O O Si O O Si O O O O O O O O Hf O O O Hf O O O O O O O O O O O Hf Hf O O O O Hf O Hf Hf Hf Hf Hf O O O O Hf O Hf O Hf Hf O O O O Hf O O Hf O Hf Hf Hf O O Hf Hf O Hf Hf O O O O Hf O O O O O O O O O Rb Sr O O Rb Rb Rb Sr Sr Rb O O Sr O Rb O Sr O O Sr O", "tags": "100000100111101010100010000011111100110000011010001111111110111101101000122212212212222111111221112121211212122211211122211221112212212111221221111111111111111111111", "positions_angstrom": [[4.697, 6.202, 12.115], [4.351, 6.326, 9.043], [2.448, 8.462, 8.195], [2.838, 4.144, 6.355], [7.627, 9.33, 5.497], [5.653, 1.527, 7.944], [5.109, 0.88, 9.315], [7.677, 0.293, 6.191], [6.146, 0.677, 6.625], [6.768, 5.069, 14.225], [8.743, 7.647, 12.634], [3.976, 6.415, 10.624], [5.29, 7.619, 12.624], [7.079, 5.138, 6.297], [4.778, 10.064, 13.48], [1.261, 4.443, 6.604], [2.792, 4.064, 10.323], [0.442, 7.311, 6.545], [6.894, 9.815, 11.941], [1.574, 8.473, 6.811], [0.241, 3.421, 5.803], [9.214, 2.897, 6.12], [8.549, 5.063, 12.201], [8.537, 1.519, 5.46], [8.112, 7.9, 6.127], [5.745, 7.101, 8.885], [7.882, 7.853, 7.748], [10.353, 6.924, 7.996], [2.048, 2.041, 8.638], [0.654, 0.032, 10.057], [10.48, 7.59, 9.477], [9.628, 10.218, 10.561], [8.834, 6.514, 11.509], [10.339, 6.553, 10.758], [7.291, 6.694, 8.737], [4.309, 4.074, 7.033], [8.632, 9.685, 14.554], [9.493, 8.953, 13.409], [3.362, 9.729, 8.543], [4.557, 2.524, 7.345], [8.149, 4.062, 5.735], [8.451, 0.153, 7.609], [8.473, 1.536, 8.478], [9.425, 8.785, 9.815], [3.989, 10.369, 9.893], [7.405, 5.312, 7.889], [1.488, 8.184, 9.491], [3.285, 7.091, 8.109], [7.002, 2.208, 8.547], [9.685, 7.836, 5.693], [5.471, 9.231, 12.284], [0.29, 3.566, 17.854], [7.894, 6.608, 10.199], [3.71, 5.536, 13.183], [0.335, 2.196, 17.009], [1.557, 1.315, 10.02], [5.789, 1.731, 17.087], [8.804, 0.998, 9.976], [2.964, 0.843, 10.746], [4.376, 4.826, 8.468], [7.048, 4.514, 12.778], [6.756, 2.948, 12.527], [4.27, 1.648, 16.533], [1.673, 3.511, 9.377], [0.984, 4.418, 8.224], [6.567, 2.9, 16.307], [4.521, 9.271, 10.879], [9.368, 2.627, 7.717], [0.382, 8.388, 13.954], [7.318, 6.586, 5.562], [1.026, 5.926, 5.967], [5.529, 4.662, 6.107], [8.828, 9.759, 21.218], [3.788, 6.391, 23.717], [6.275, 1.145, 25.476], [3.788, 9.891, 23.719], [6.47, 2.588, 21.478], [6.317, 6.392, 23.519], [1.07, 6.387, 23.54], [5.407, 4.463, 21.823], [6.274, 4.643, 25.474], [3.475, 1.137, 25.537], [7.231, 0.66, 21.05], [8.714, 8.139, 25.54], [1.029, 4.638, 25.496], [6.275, 8.148, 25.469], [9.044, 2.884, 23.725], [1.501, 9.83, 17.111], [3.863, 8.143, 20.187], [8.531, 7.484, 19.027], [2.565, 7.175, 18.755], [2.402, 5.07, 20.998], [8.251, 9.637, 19.05], [6.316, 9.898, 23.515], [2.326, 6.388, 25.12], [7.589, 8.098, 20.946], [1.012, 6.455, 21.456], [9.454, 4.443, 20.123], [10.162, 1.136, 24.02], [6.5, 0.048, 19.197], [7.567, 9.889, 25.104], [9.97, 8.026, 17.629], [1.071, 9.889, 23.539], [6.668, 0.317, 17.057], [2.238, 8.092, 21.504], [2.326, 2.887, 25.119], [7.352, 6.927, 17.659], [10.159, 4.636, 24.022], [5.003, 8.001, 21.861], [7.567, 6.389, 25.107], [2.326, 9.888, 25.12], [9.044, 9.887, 23.723], [10.331, 6.466, 19.816], [1.609, 4.541, 17.535], [6.319, 2.887, 23.517], [3.103, 3.051, 21.389], [3.602, 3.305, 19.516], [10.224, 4.822, 21.931], [7.567, 2.886, 25.106], [3.474, 8.138, 25.536], [4.906, 4.641, 24.0], [3.18, 5.143, 18.753], [6.268, 6.462, 21.321], [1.072, 2.883, 23.538], [3.79, 2.89, 23.721], [1.135, 8.634, 18.555], [1.357, 10.097, 21.42], [5.855, 1.943, 18.761], [4.905, 8.142, 23.998], [4.907, 1.141, 24.0], [2.091, 1.447, 21.15], [1.03, 8.14, 25.497], [8.713, 4.636, 25.538], [9.383, 4.433, 17.919], [10.16, 8.139, 24.022], [7.887, 3.257, 20.325], [4.709, 1.699, 21.735], [10.181, 8.281, 21.986], [1.031, 1.14, 25.497], [8.717, 1.135, 25.538], [10.104, 0.703, 21.927], [9.044, 6.388, 23.728], [3.473, 4.64, 25.535], [2.584, 9.763, 19.71], [2.44, 0.447, 14.785], [6.697, 4.629, 18.166], [5.941, 5.196, 11.693], [4.391, 5.209, 17.237], [1.855, 6.874, 15.772], [1.141, 4.644, 12.461], [8.876, 6.22, 15.556], [4.791, 4.105, 15.208], [9.443, 10.452, 16.843], [5.487, 8.319, 16.296], [0.729, 2.649, 10.527], [4.866, 6.322, 19.836], [2.486, 1.357, 18.356], [9.71, 10.083, 12.16], [2.236, 8.363, 12.141], [7.763, 5.766, 20.086], [4.987, 3.14, 10.711], [0.455, 3.238, 19.469], [5.121, 9.231, 19.082], [6.98, 0.819, 13.785], [0.026, 9.677, 19.925]]}, "structure_after_r2SCAN": {"cell_angstrom": [10.5, 10.5, 31.0], "elements": "Si Si Si O O Si O Si O O O O O Si O Si O Si O O O Si O O Si O O O O O Si Si Si O Si Si O Si O O O O Si O Si O O O O O Si Si O O O Si Si O O O Si O O Si O O O O O O O O Hf O O O Hf O O O O O O O O O O O Hf Hf O O O O Hf O Hf Hf Hf Hf Hf O O O O Hf O Hf O Hf Hf O O O O Hf O O Hf O Hf Hf Hf O O Hf Hf O Hf Hf O O O O Hf O O O O O O O O O Rb Sr O O Rb Rb Rb Sr Sr Rb O O Sr O Rb O Sr O O Sr O", "tags": "100000100111101010100010000011111100110000011010001111111110111101101000122212212212222111111221112121211212122211211122211221112212212111221221111111111111111111111", "positions_angstrom": [[4.754, 6.242, 12.085], [4.351, 6.326, 9.043], [2.448, 8.462, 8.195], [2.838, 4.144, 6.355], [7.627, 9.33, 5.497], [5.653, 1.527, 7.944], [5.057, 0.941, 9.318], [7.677, 0.293, 6.191], [6.146, 0.677, 6.625], [6.782, 5.22, 14.174], [8.764, 7.686, 12.527], [3.987, 6.45, 10.614], [5.337, 7.667, 12.583], [7.079, 5.138, 6.297], [4.822, 10.154, 13.335], [1.261, 4.443, 6.604], [2.776, 4.11, 10.376], [0.442, 7.311, 6.545], [7.021, 9.825, 11.913], [1.574, 8.473, 6.811], [0.241, 3.421, 5.803], [9.214, 2.897, 6.12], [8.581, 5.056, 12.18], [8.537, 1.519, 5.46], [8.112, 7.9, 6.127], [5.745, 7.101, 8.885], [7.882, 7.853, 7.748], [10.353, 6.924, 7.996], [2.172, 2.119, 8.605], [0.577, 0.086, 9.613], [10.505, 7.567, 9.48], [9.681, 10.202, 10.415], [8.871, 6.496, 11.476], [10.371, 6.51, 10.729], [7.291, 6.694, 8.737], [4.309, 4.074, 7.033], [8.851, 9.79, 14.345], [9.634, 8.944, 13.245], [3.362, 9.729, 8.543], [4.557, 2.524, 7.345], [8.149, 4.062, 5.735], [8.451, 0.153, 7.609], [8.473, 1.536, 8.478], [9.425, 8.749, 9.742], [3.988, 10.37, 9.885], [7.405, 5.312, 7.889], [1.505, 8.183, 9.501], [3.285, 7.091, 8.109], [7.002, 2.208, 8.547], [9.685, 7.836, 5.693], [5.577, 9.28, 12.218], [0.718, 3.508, 17.341], [7.927, 6.581, 10.169], [3.765, 5.542, 13.125], [0.745, 2.172, 16.428], [1.545, 1.295, 9.868], [6.039, 1.658, 16.752], [8.777, 0.992, 9.975], [2.852, 0.732, 10.714], [4.376, 4.826, 8.468], [7.062, 4.576, 12.771], [6.695, 3.015, 12.569], [4.498, 1.648, 16.256], [1.703, 3.538, 9.39], [0.984, 4.418, 8.224], [6.815, 2.741, 15.842], [4.646, 9.29, 10.796], [9.368, 2.627, 7.717], [0.454, 8.247, 13.79], [7.318, 6.586, 5.562], [1.026, 5.926, 5.967], [5.529, 4.662, 6.107], [9.195, 9.692, 20.804], [4.211, 6.293, 23.288], [6.698, 1.047, 25.048], [4.211, 9.792, 23.29], [6.854, 2.525, 21.03], [6.74, 6.293, 23.091], [1.493, 6.289, 23.112], [5.872, 4.382, 21.385], [6.697, 4.544, 25.045], [3.898, 1.039, 25.108], [7.608, 0.565, 20.614], [9.138, 8.041, 25.111], [1.452, 4.54, 25.068], [6.698, 8.049, 25.041], [9.467, 2.786, 23.296], [1.855, 9.745, 16.73], [4.252, 8.02, 19.802], [8.932, 7.386, 18.637], [2.958, 7.065, 18.339], [2.787, 4.971, 20.6], [8.591, 9.543, 18.614], [6.74, 9.8, 23.087], [2.749, 6.29, 24.691], [8.022, 7.983, 20.546], [1.385, 6.356, 21.044], [9.869, 4.326, 19.672], [10.585, 1.038, 23.591], [6.858, -0.046, 18.783], [7.99, 9.791, 24.676], [10.355, 7.94, 17.226], [1.494, 9.791, 23.11], [6.854, 0.216, 16.639], [2.638, 7.972, 21.096], [2.749, 2.788, 24.691], [7.739, 6.836, 17.281], [10.582, 4.538, 23.594], [5.429, 7.899, 21.435], [7.99, 6.291, 24.678], [2.749, 9.79, 24.692], [9.467, 9.789, 23.294], [10.736, 6.355, 19.376], [2.067, 4.45, 17.06], [6.742, 2.789, 23.088], [3.46, 2.919, 21.044], [3.966, 3.19, 19.167], [10.617, 4.704, 21.48], [7.99, 2.787, 24.677], [3.898, 8.04, 25.107], [5.329, 4.542, 23.572], [3.59, 5.038, 18.434], [6.682, 6.355, 20.908], [1.495, 2.784, 23.109], [4.213, 2.791, 23.292], [1.524, 8.529, 18.166], [1.725, 9.957, 21.015], [6.239, 1.896, 18.391], [5.328, 8.044, 23.57], [5.33, 1.042, 23.571], [2.468, 1.324, 20.738], [1.454, 8.041, 25.068], [9.136, 4.537, 25.109], [9.814, 4.372, 17.424], [10.583, 8.04, 23.593], [8.32, 3.127, 19.871], [5.109, 1.607, 21.315], [10.611, 8.2, 21.545], [1.454, 1.042, 25.068], [9.14, 1.037, 25.11], [10.497, 0.602, 21.499], [9.468, 6.29, 23.299], [3.896, 4.542, 25.106], [2.953, 9.638, 19.314], [2.531, 0.644, 14.582], [7.143, 4.508, 17.7], [5.995, 5.25, 11.626], [4.839, 5.12, 16.956], [2.227, 6.846, 15.451], [1.14, 4.545, 12.577], [9.229, 6.2, 15.222], [4.838, 3.956, 15.014], [9.845, 10.354, 16.542], [5.737, 7.99, 16.032], [0.734, 2.61, 10.444], [5.24, 6.21, 19.455], [2.776, 1.286, 18.095], [10.011, 10.018, 11.97], [2.377, 8.438, 12.156], [8.18, 5.645, 19.655], [4.994, 3.16, 10.789], [0.859, 3.1, 18.94], [5.495, 9.133, 18.72], [7.049, 0.852, 13.892], [0.386, 9.594, 19.484]]}, "run_times": ["melt and quench of 2 cells with the learned potential PET-MAD, 64 runs (165 atoms): 2,137 to 5,387 s each on 4 vCPUs (AMD EPYC, Intel Xeon).", "r²SCAN relaxation, 121 runs (165 atoms): 129 to 1,321 s each on 16 vCPUs (AMD EPYC, Intel Xeon).", "HSE06 single point, 4 runs (165 atoms): 450 to 978 s each on 16 vCPUs (AMD EPYC, Intel Xeon)."]}